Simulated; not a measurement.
{"formula": "SrYCoO4", "space_group": "Aem2", "property": "electric field gradients and quadrupole couplings", "method": {"name": "r²SCAN+U (U = 2.3 eV on Co)", "program": "dft", "known_error": "In our tests on 74 crystals, none a known magnet or with a U, 83 quadrupole couplings lay typically 10% from the measured ones, but small ones can be far off, and in four salts with nearly degenerate d orbitals Fe's Mössbauer splittings were mostly 1.6 to 3 times too large."}, "notes": ["The gradients are for atoms at rest. Vzz is the tensor's principal value of largest size. A coupling is the size of eQVzz/h, for the isotope's tabulated quadrupole moment Q (Stone, IAEA, INDC(NDS)-0833, 2021). A site's number counts its element's sites in the structure's order.", "The remaining notes are on the crystal's structure and ground state.", "In a compound of low-spin Fe, Co or Ni without moments, the gap in r²SCAN+U can be too wide as well as too narrow."], "caution": "The crystal's structure or ground state is in some doubt; see the notes after the results.", "values": {"sites": {"Sr": {"Vzz_1e21_V_per_m2": -4.53, "asymmetry": 0.24, "isotope": "87Sr", "quadrupole_coupling_size_MHz": 33.4, "highest_NQR_line_MHz": 5.55}, "Y": {"Vzz_1e21_V_per_m2": -6.88, "asymmetry": 0.29}, "Co": {"Vzz_1e21_V_per_m2": 1.03, "asymmetry": 0.17, "Vzz_axis": "towards a neighbouring O", "isotope": "59Co", "quadrupole_coupling_size_MHz": 10.5, "highest_NQR_line_MHz": 2.24}, "O1": {"Vzz_1e21_V_per_m2": 9.91, "asymmetry": 0.03, "isotope": "17O", "quadrupole_coupling_size_MHz": 6.13, "highest_NQR_line_MHz": 1.84}, "O2": {"Vzz_1e21_V_per_m2": 11.1, "asymmetry": 0.14, "isotope": "17O", "quadrupole_coupling_size_MHz": 6.88, "highest_NQR_line_MHz": 2.06}, "O3": {"Vzz_1e21_V_per_m2": 6.24, "asymmetry": 0.03, "isotope": "17O", "quadrupole_coupling_size_MHz": 3.86, "highest_NQR_line_MHz": 1.16}, "O4": {"Vzz_1e21_V_per_m2": 5.0, "asymmetry": 0.21, "isotope": "17O", "quadrupole_coupling_size_MHz": 3.09, "highest_NQR_line_MHz": 0.92}}}, "structure": {"cell": {"a": 5.315, "b": 5.274, "c": 11.897}, "sites": [["Sr", "4c", 0.2473, 0.25, 0], ["Y", "4c", 0.2665, 0.25, 0.2801], ["Co", "4c", 0.2489, 0.25, 0.6403], ["O", "4a", 0, 0, 0.1642], ["O", "4b", 0.5, 0, 0.1464], ["O", "4c", 0.2358, 0.25, 0.4698], ["O", "4c", 0.2841, 0.25, 0.8019]], "relaxed_in": "r²SCAN+U (U = 2.3 eV on Co)", "starting_structure": "a calculated one from the Materials Project"}, "ground_state": {"method": "r²SCAN+U", "program": "dft", "energy_above_hull_meV_per_atom": 52, "magnetic_order": "none"}, "notes_on_the_results": {"notes": ["By Löwdin's projections, Co's d orbitals hold 7.27 electrons, and dxy + dx²−y² − (dxz + dyz)/2 − dz² is −0.03, with z along the axis of Vzz. These counts move charge from anions to cations, so they compare only between sites with like neighbours, and to about 0.03 electron. A positive imbalance makes Vzz more positive, but uneven p orbitals, which aren't counted, often outweigh it.", "The remaining notes are on the crystal's structure and ground state.", "The crystal's relaxation began in space group Cm with 14 atoms in the primitive cell, and ended within 0.03 Å of the higher symmetry of space group Aem2.", "In its magnetic order, a distortion shifts atoms by up to 0.07 Å, which is averaged out in the structure that is given."]}, "run_times": {"this_property": ["r²SCAN+U single point with electric field gradients (14 atoms, 240 k-points): 27 s on 16 vCPUs (Intel Xeon).", "r²SCAN+U single point (14 atoms, 240 k-points): 37 s on 16 vCPUs (Intel Xeon).", "Together these used 17 vCPU-minutes."]}}